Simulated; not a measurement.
{"formula": "La5Ga2Sn5", "space_group": "C2/m", "property": "orbital make-up of the electronic states", "method": {"name": "r²SCAN, with Löwdin's projections of the states", "program": "our DFT code", "known_error": "In our tests on 61 crystals, our DFT code and VASP agreed within 0.05 eV on a centre and 1 point on a share nine times in ten, but another choice of orbitals often changes a share by 10 to 60% of itself, and typically moves a centre by 0.1 eV, or by 0.3 for an early metal's d and 0.7 for a metal's p."}, "notes": ["Our DFT code projects the states on free atoms' orbitals, made orthogonal by Löwdin's method, and our own script averages over energy, so counts and shares are approximate.", "A shell's centre is the mean energy of the middle 80% of its filled states, over all its element's atoms, and its marks are the means around their 10% and 90% points. Its count includes its share of the bonds, so a formally empty shell has one too.", "Energies are from the Fermi level, and states are counted down to −12 eV, or −17 for La 5d, Ga 4s, Ga 4p, Sn 5s and Sn 5p. A shell may have gaps between its marks, so its centre is a mean and needn't be a level. Weight in a distant band can pull a mark far out, and the centre too.", "Densities of states are of both spins, and are converged to about 5%, except beside narrow peaks and in dips. Those at the Fermi level are averaged over about 0.1 eV, so beside a steep edge they take in its tail.", "The rest of the states lies in shells that aren't named, such as most elements' outer s, or in no orbital, as between the atoms. Most metals' empty p shells aren't projected on, so their neighbours' counts and shares take in part of that weight.", "The d shell of La is wide enough to take in part of the neighbours' states, so its weight in the filled states and at the Fermi level can be too high.", "The f shell of La is empty in the free atom, so its count is mixed in from other states, and its weight in the filled states and at the Fermi level depends much on the projection.", "These states are calculated without spin–orbit coupling, which would split Sn 5p."], "values": {"filled_shells": {"La 5d": {"electrons_per_atom": 2.1, "centre_eV": -1.82, "lower_mark_eV": -6.4, "upper_mark_eV": -0.3}, "La 4f": {"electrons_per_atom": 0.1, "centre_eV": -1.31, "lower_mark_eV": -4.4, "upper_mark_eV": -0.2}, "Ga 4s": {"electrons_per_atom": 1.1, "centre_eV": -6.77, "lower_mark_eV": -9.0, "upper_mark_eV": -3.6}, "Ga 4p": {"electrons_per_atom": 2.1, "centre_eV": -2.77, "lower_mark_eV": -7.5, "upper_mark_eV": -0.7}, "Sn 5s": {"electrons_per_atom": 1.3, "centre_eV": -7.23, "lower_mark_eV": -8.9, "upper_mark_eV": -3.8}, "Sn 5p": {"electrons_per_atom": 2.7, "centre_eV": -2.04, "lower_mark_eV": -5.0, "upper_mark_eV": -0.7}}, "states_at_the_fermi_level_per_eV_per_atom": 0.47, "mean_states_per_eV_per_atom_in_ranges_from_the_fermi_level": {"−1.5 to 0 eV": 0.72, "−0.3 to 0 eV": 0.48, "0 to 0.3 eV": 0.49, "0 to 1.5 eV": 0.72}, "shares_at_the_fermi_level_percent": {"La 5d": 56, "Sn 5p": 22, "La 4f": 6, "Ga 4p": 6, "Sn 5s": 3, "Ga 4s": 2, "the rest": 4}, "states_at_the_fermi_level_per_eV_per_atom_of_its_element": {"La 5d": 0.63, "La 4f": 0.073, "Ga 4s": 0.049, "Ga 4p": 0.18, "Sn 5s": 0.039, "Sn 5p": 0.25}}, "structure": {"cell": {"a": 16.42, "b": 4.498, "c": 12.748, "beta": 131.09}, "sites": [["La", "2a", 0, 0, 0], ["La", "4i", 0.1106, 0, 0.4229], ["La", "4i", 0.1945, 0, 0.8237], ["Ga", "4i", 0.3558, 0, 0.7286], ["Sn", "2d", 0, 0.5, 0.5], ["Sn", "4i", 0.2525, 0, 0.3114], ["Sn", "4i", 0.4333, 0, 0.1357]], "relaxed_in": "r²SCAN", "starting_structure": "a calculated one from the Alexandria database"}, "ground_state": {"method": "r²SCAN", "program": "our DFT code", "energy_above_hull_meV_per_atom": 51, "magnetic_order": "none"}, "notes_on_the_results": {"notes": ["Within 1.5 eV of the Fermi level the density of states, per eV and atom and averaged over about 0.1 eV, is highest (1.42) at the upper end of that range. Within 1.5 eV of the Fermi level it is lowest (0.46) at +0.05 eV."]}, "run_times": {"this_property": ["Our DFT code, r²SCAN single point with density of states (12 atoms, 9×9×9 k-mesh, 16×16×16 k-mesh for the density of states): 4.3 min on 16 vCPUs (AMD EPYC)."]}}